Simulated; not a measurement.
{"property": "XPS core-level shifts at a defect", "host": "wurtzite AlN", "formula": "AlN", "space_group": "P6_3mc", "defect": "C on a site of N next to Zn on a site of Al", "symbol": "C_N–Zn_Al(0)", "charge": 0, "series": ["Core-level shifts of Zn in wurtzite AlN", "Core-level shifts of the host's atoms around a guest on a site of N next to Zn on a site of Al in wurtzite AlN"], "method": "Every value is calculated by DFT, and not measured, in the plane-wave PAW program VASP 6.6.1. The cell has 160 sites, on a lattice from r²SCAN in our DFT code, with one mean-value k-point, a cutoff of 410 eV, a finer grid for the density than usual and the PAW files Al_GW, C, N and Zn. The start is the lowest state of this charge in an earlier search of many sites, shapes and spins, in r²SCAN and HSE06. Its relaxation is in the meta-GGA r²SCAN, as a closed shell. That state's bonds, charges and core levels are used to choose at most three atoms, within 5.5 Å of the defect. On that structure, r²SCAN, the screened hybrid HSE06 and the GGA PBEsol give each one's binding energy as the difference of two total energies (ΔSCF), without and with a whole core hole. Its electron leaves the cell, the valence electrons relax, and the atoms and the other core electrons are held. The hole has no spin, and there is no spin–orbit coupling. Such an energy holds a constant of the PAW file, so only its shift is given, from a reference in the same supercell. Our own code aligns each cell with the perfect one by its far atoms' core levels, and takes out the potential of a charged defect's images, as Kumagai and Oba's point charges (Phys. Rev. B 89, 195205) in the crystal's calculated static permittivity. Bader charges are from critic2, with the smooth valence density summed in the whole density's basins, so they can differ from all-electron ones. The warm-ups start from neutral atoms' density, which in a charged cell draws a harmless warning from VASP's mixer (BRMIX).", "definitions": "A positive shift is to a higher binding energy. It's that between two peaks of one sample, with one Fermi level, in the limit of few defects. A defect that moves the Fermi level also moves all the peaks together, which isn't counted. A charged defect's own potential is counted, with no screening by free carriers or by a nearby defect of the other sign. The initial-state part is from the Kohn–Sham core level in the ground state, and the screening part is the rest, which is negative where the electrons screen the hole better than at the reference. The final state is the one that an SCF with a closed shell reached, and there are no satellites, widths or intensities. Few atoms lie beside a dilute defect, so a shift doesn't show that its peak could be seen. A small v is a vacancy.", "lab_check": "This method missed its lab check, whose mark was a mean miss of 25%. On 36 shifts of a host's atom with one or two known bonds changed, r²SCAN's mean miss was 0.63 eV, or 56% of the measured shifts' mean size (59% in HSE06 and 52% in PBEsol). Of the 34 that were measured at 0.3 eV or more, it gave 33 the right sign and 1 almost no shift, but it gave the smaller shift of Si–H in silicon the wrong sign. All are lines of O, C, Si, Ge or As, so no metal's line was checked, and none was measured at a lone defect in a bulk crystal. They are of the same bond at a surface, at an interface or in a film, where its strain, screening and charge differ. Our shift was too large in 13 of the 14 where our defect was charged (mostly O–H), and too small in 15 of the 22 where it was neutral. On 6 shifts between two forms of a guest, mostly in heavily doped or implanted samples, r²SCAN's mean miss was 2.55 eV (89%), with every sign right. Most of that miss is from two shifts in SiO₂ between forms of opposite charge, which it made about 2.5 times too large.", "known_error": "In our tests in r²SCAN, a cell about twice as large moved 35 shifts at 16 charged defects by a mean 0.02 eV (1.5% of their mean size) and at most 0.08, and 12 shifts at 6 neutral ones by a mean 0.04 eV (6%) and at most 0.15, at a deep defect in silicon. A cutoff of 600 eV with harder PAW files for the light elements moved 20 shifts by a mean 0.01 eV (0.7%). Like atoms' core levels in the perfect cells differ by up to 0.04 eV, and mostly by under 0.01, so a shift of under 0.1 eV means little. Searching 61 defects again, with three times the random moves, found a lower state at 7 of their 183 stable charges (4%).", "notes": ["In the search for starts, another spin was too close to this closed shell to tell which is lower.", "In our tests on a few gas molecules, the frozen core of this PAW file for Al put two Al 2p shifts a mean 0.15 eV (12%) off all-electron ΔSCF's in PySCF."], "lines": [{"line": "C 1s", "atom": "C1", "which": "the defect's own C", "neighbours_in_r²SCAN": "3 Al at 1.94 Å and 1 Zn at 2.24 Å", "Bader_charge_in_r²SCAN_e": -1.93, "against": "the line of C_N(-1) in the same crystal", "no_value": {"r²SCAN": "With the core hole, the far atoms feel about half of the usual charge or less, by a rough test of ours. So unless a filled defect level is only polarised, the valence band may have given the defect much of an electron, leaving a hole spread over the cell, whose energy this cell can't give."}}, {"line": "Zn 2p", "atom": "Zn2", "which": "the defect's own Zn", "neighbours_in_r²SCAN": "3 N at 1.96 Å and 1 C at 2.24 Å", "Bader_charge_in_r²SCAN_e": 1.06, "against": "the line of Zn_Al(-1) in the same crystal", "note": "With the hole the lowest empty level lies only 0.08 eV in PBEsol above the highest filled one, at this k-point, and the far atoms feel only part of the charge that they do of a hole in the perfect crystal (67% in PBEsol). So some charge may have fallen towards that hole, or another final state may lie close by, and this shift is less sure.", "shift_eV": {"r²SCAN": 1.34, "HSE06": 1.43, "PBEsol": 1.2}, "agreement_between_methods": "The three methods agree on the sign. They span 0.23 eV, or 17% of their mean size.", "parts_in_r²SCAN_eV": {"initial_state": 2.03, "screening": -0.69}, "alignment_and_images_included_in_r²SCAN_eV": 0.41, "reference_sites_in_r²SCAN": [{"neighbours": "4 N at 2.02 to 2.03 Å", "Bader_charge_e": 1.08}]}, {"line": "Al 2p", "atom": "Al3", "which": "the Al whose bonds the defect changes most, or one of several such, which is on or near a site of its own, 1.9 Å from the nearest part of the defect", "neighbours_in_r²SCAN": "3 N at 1.87 to 1.92 Å and 1 C at 1.94 Å", "Bader_charge_in_r²SCAN_e": 2.39, "against": "the line of Al in the perfect crystal", "shift_eV": {"r²SCAN": -0.43, "HSE06": -0.32, "PBEsol": -0.46}, "agreement_between_methods": "The three methods agree on the sign. They span 0.14 eV, or 35% of their mean size.", "parts_in_r²SCAN_eV": {"initial_state": -0.27, "screening": -0.16}, "alignment_and_images_included_in_r²SCAN_eV": -0.04, "reference_sites_in_r²SCAN": [{"neighbours": "4 N at 1.89 to 1.90 Å", "Bader_charge_e": 2.41}]}], "structure_in_r²SCAN": {"shape": "One C lies on a 4-fold site of N, with 3 Al at 1.94 Å and 1 Zn at 2.24 Å. One Zn lies on a 4-fold site of Al, with 3 N at 1.96 Å and 1 C at 2.24 Å. Those two atoms are 2.24 Å apart.", "largest_force_eV_per_Å": 0.02, "triplet_above_the_closed_shell_at_this_structure_and_k_point_eV": 0.22, "nearest_and_most_shifted_atoms": {"columns": "atom, x, y and z (Å from the defect's middle), Bader charge (e), and initial-state shift (eV; Al 2p, C 1s, N 1s and Zn 2p) from its own site in the perfect crystal, or for one of the defect's own atoms from its reference", "rows": ["C1 -0.001 0.001 1.122 -1.93 +3.57", "Zn2 0.001 -0.001 -1.122 +1.06 +2.03", "Al3 -1.645 0.954 1.521 +2.39 -0.27", "Al4 1.645 0.953 1.520 +2.39 -0.27", "Al5 0.000 -1.901 1.519 +2.39 -0.26", "N6 1.656 0.959 -1.545 -2.17 +0.09", "N7 -1.655 0.960 -1.544 -2.17 +0.10", "N8 0.000 -1.916 -1.544 -2.17 +0.09", "N9 0.000 0.002 -3.998 -2.40 +0.16", "Al10 -0.001 0.001 4.007 +2.41 +0.15", "N11 1.561 0.903 3.434 -2.36 +0.24", "N12 0.000 -1.804 3.434 -2.36 +0.25", "N13 -1.562 0.905 3.435 -2.36 +0.23", "Al14 0.000 -1.813 -3.436 +2.41 +0.04", "Al15 1.570 0.909 -3.437 +2.41 +0.04", "Al16 -1.570 0.909 -3.437 +2.41 +0.04", "Al17 3.133 0.000 -0.948 +2.42 -0.16"]}, "references": {"C_N(-1)": "One C lies on a 4-fold site of N, with 4 Al at 1.89 to 1.91 Å.", "Zn_Al(-1)": "One Zn lies on a 4-fold site of Al, with 4 N at 2.02 to 2.03 Å."}, "primitive_cell_Å": ["3.1071 0.0000 0.0000", "-1.5536 2.6908 0.0000", "0.0000 0.0000 4.9789"], "supercell_matrix": [[-4, 0, 0], [1, -2, 2], [2, 5, 0]], "nearest_image_Å": 12.4}, "run_times": ["r²SCAN relaxation in VASP, with core levels and a triplet's single point, 3 runs (160 atoms): 300 to 934 s each on 16 vCPUs (AMD EPYC, Intel Xeon).", "r²SCAN relaxation of the perfect cell in VASP, with core levels (160 atoms): 212 s on 16 vCPUs (AMD EPYC).", "r²SCAN single point in VASP, and its Bader charges in critic2, 4 runs (160 atoms): 268 to 393 s each on 16 vCPUs (AMD EPYC).", "r²SCAN single points without a core hole and with each, in VASP, from a semilocal warm-up, 5 runs (160 atoms): 349 to 830 s each on 16 vCPUs (AMD EPYC, Intel Xeon).", "HSE06 single point without a core hole, in VASP, from a semilocal warm-up, 3 runs (160 atoms): 517 to 735 s each on 16 vCPUs (AMD EPYC).", "HSE06 single point with a core hole, in VASP, from a semilocal warm-up, 5 runs (160 atoms): 332 to 597 s each on 16 vCPUs (AMD EPYC, Intel Xeon).", "PBEsol single points without a core hole and with each, in VASP, from a semilocal warm-up, 4 runs (160 atoms): 110 to 465 s each on 16 vCPUs (AMD EPYC).", "PBEsol single point without a core hole, in VASP, from a semilocal warm-up (160 atoms): 184 s on 16 vCPUs (AMD EPYC)."]}